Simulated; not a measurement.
{"reaction": "[Ru(H₂O)₆]³⁺ + C₇H₅O₂⁻ ⇌ [Ru(C₇H₅O₂)(H₂O)₅]²⁺ + H₂O", "what": "Binding of C₇H₅O₂⁻, to give Ru(III) with 1 × benzoate, at a net charge of +2", "ligand": {"name": "benzoate", "as_a_neutral_molecule": "C₇H₆O₂", "SMILES_without_its_movable_protons,_and_with_its_donors_numbered": "[O-:1]C(c1ccccc1)=[O:2]"}, "about": "An equilibrium in water at 25 °C and infinite dilution, of the sort that decides what wet etches, cleans and polishes dissolve and keep in solution. A complex here has one central atom, and is given in its lowest form found, with whatever number of bound waters that has. Ions and ligands are crossed to fill series, so many of these species would really precipitate, polymerise or react further, or form too slowly to be seen, and none of that is considered.", "series": ["Binding of C₇H₅O₂⁻, to give M(III) with 1 × benzoate, at a net charge of +2", "Binding of L, with a charge of −1, to give Ru(III) with 1 × L, at a net charge of +2", "Binding of C₇H₅O₂⁻, to give Ru(III) with n × benzoate, at a net charge of +3 − n"], "method": {"solvent": "There are two models of the water, both inside a continuum. The fuller one gives each solute 12 explicit outer waters, beyond any that are bound to its centre. The other has no outer waters. The continuum has no hydrogen bonds, and hydrates small or highly charged ions too weakly, so without outer waters a reaction that neutralises charge is often too favourable by many powers of ten.", "structures": "The learned potential OrbMol-v2, with a cheap continuum and corrections from DFT, searched the number of bound waters, the donors, the protons' places, the shape and the conformation. The lowest forms were then relaxed in B3LYP-D4 by PySCF, in C-PCM water with SMD's radii, with def2-SVP on H to F, def2-TZVP on heavier atoms (less the main groups' f functions), and diffuse functions on N, chalcogens and halogens. They were ranked by their free energy in ωB97M-V, the main method, less 8 kJ/mol for each bound water, which is our estimate of its gain from outer waters. The lowest was given outer waters, as were any close second and any likely form with one or two more bound waters, which may last only among outer ones. The lowest of those was then taken, by that method and the potential's vibrations, or by DFT's own where those were in doubt. It's used in every method. The model with no outer waters uses the form from which that cluster was begun, which needn't be its own lowest. Except under its clusters, a species is described below as it is with no outer waters.", "outer_waters": "The learned potential searched about 250 arrangements of the outer waters on that form, and B3LYP-D4 relaxed the whole of the likeliest cluster in which the solute keeps its protons and ligands. Its vibrations are from one-sided differences of DFT's forces, less the potential's estimate of their anharmonic error. A solute X has the chemical potential of X(H₂O)₁₂, less that of (H₂O)₁₂ at a twelfth of the liquid's concentration. One minimum so stands for the liquid's many arrangements. Bound waters may come off as it relaxes, which leaves more than 12 outer ones, and those further ones are subtracted at water's own chemical potential. The solute's conformation isn't searched again among the waters, so it may keep an inner hydrogen bond that they would really open. A free ligand, or an ion with only water's ligands, usually has the mean of two or three independent searches. Any CCSD(T) value with outer waters is ωB97M-V's, plus what CCSD(T) changes in the reaction without them, in which each proton is for this counted as H₃O⁺ less H₂O. There is none if a species has another form among the waters.", "free_energies": "All methods share the terms for nuclear motion: a rigid rotor with B3LYP-D4's unscaled harmonic vibrations, from differences of its forces, with Grimme's free-rotor entropy for modes under about 100 cm⁻¹. Small imaginary wavenumbers, which waters' nearly free turns often give, count as real. The terms include the spin's multiplicity and the symmetry number, which for a complex and its clusters is that of its donors on the nearest ideal polyhedron, halved if it's chiral and its ligand isn't. A linear complex has the whole molecule's, if that is larger. Other forms, conformers and orbital degeneracy aren't counted. Solutes are at 1 mol/L, and water is the pure liquid.", "energies": "Final energies are single points by PySCF, in the def2-TZVPD basis with density fitting, in SMD's continuum of water at 25 °C, with SMD18's radii for Br and I and at least 2 Å for each metal. Elements past Kr have def2's scalar-relativistic core potentials, and there is no other relativity, no spin–orbit coupling and no counterpoise correction. The second continuum is C-PCM, with 1.2 times the van der Waals radii (1.32 Å for H, and at least 2.4 Å for metals) and no surface tensions. The values in a vacuum are on the same structures. There most ions with two or more negative charges don't bind their last electrons, which only the basis holds in. Open shells are unrestricted. Several fillings of the centre's open shell were tried where its levels lie close.", "water": "With outer waters, a water molecule's chemical potential is the step from (H₂O)₁₂ to (H₂O)₁₃, by the means of about 16 searches of each. Without them, it's that of one molecule in the continuum, at 55.34 mol/L.", "properties": "Charges, spins and Wiberg's bond orders are of ωB97M-V's orbitals in SMD, in intrinsic atomic orbitals that are built on the free atoms' Hartree–Fock orbitals. The frontier levels are that calculation's too, where the lowest empty one is often a diffuse state, and the dipole is about the centre of mass.", "tests": "Of 464 species that were searched again with twice the starts, 13 came out over 14 kJ/mol lower with outer waters, which is 2.5 powers of ten in a constant, and 13 as much higher. The largest fall was 25 kJ/mol. Of 925 searches of outer waters on ions that had several, 1 ended over 25 kJ/mol above their middle one, or the lower of two. Such a stray is left out, but wouldn't be noticed in a complex with a ligand, which nearly always has only one. In 189 reactions with no outer waters, ωB97M-V/def2-QZVPPD was 2.9 kJ/mol from the main method on average (4.2% of their free energies' mean size). In 189 reactions with no outer waters, ωB97M-V by Psi4 was 0.9 kJ/mol from the main method on average (1.3% of their free energies' mean size).", "runs": "The runs below include those on rival forms, whose warnings needn't apply to the forms that are used."}, "results": [{"model": "with 12 outer waters", "equation": "[Ru(H₂O)₆]³⁺ + C₇H₅O₂⁻ ⇌ [Ru(C₇H₅O₂)(H₂O)₅]²⁺ + H₂O", "known_error": "Against 553 binding constants that were measured, or follow from measured constants, ωB97M-V's values with 12 outer waters were 2.5 powers of ten off on average (50% of their mean size), with a mean error of +1.8. The other methods' average misses were: PBE0-D3(BJ) 3.3, r²SCAN-D4 2.9, CCSD(T) 2.5 (on 131). Between like-charged cases that differ only in the ion or the ligand, the 2741 changes were off by 67% of their measured mean size, and 92% of the 1754 of a power of ten or more had the right sign. Within one oxidation state, the 2708 changes were off by 67% of their measured mean size, and 92% of the 1736 of a power of ten or more had the right sign. The check of ωB97M-V, whose marks were 2 powers of ten, 50% and 85%, was missed. For the 270 with a ligand that we class, like this one, as binding by one donor, the mean error was +0.3, with a standard deviation of 1.9. For the 51 with this case's charges, the mean error was +0.3, with a standard deviation of 2.1. For the 5 with this ligand, the mean error was +3.1, with a standard deviation of 1.0. Too few have this ion to give an error for those.", "scatter": "Independent searches of one solute's outer waters scatter by about 6 kJ/mol, which here is a standard deviation of about 1.3 in the value.", "log₁₀ K of binding": {"ωB97M-V": 6.9, "PBE0-D3(BJ)": 6.7, "r²SCAN-D4": 7.2}, "agreement": "The 3 methods agree in sign, and span 0.5, or 7% of ωB97M-V's value. They share the structures and the model of the water, whose errors aren't in that spread."}, {"model": "with no outer waters", "equation": "[Ru(H₂O)₆]³⁺ + C₇H₅O₂⁻ ⇌ [Ru(C₇H₅O₂)(H₂O)₅]²⁺ + H₂O", "known_error": "Against 553 binding constants that were measured, or follow from measured constants, ωB97M-V's values with no outer waters were 9.3 powers of ten off on average (185% of their mean size), with a mean error of +9.3. The other methods' average misses were: PBE0-D3(BJ) 10.0, r²SCAN-D4 10.1, LC-ωPBE-D3(BJ) 10.4, CCSD(T) 9.1 (on 188). Between like-charged cases that differ only in the ion or the ligand, the 2741 changes were off by 121% of their measured mean size, and 93% of the 1754 of a power of ten or more had the right sign. Within one oxidation state, the 2708 changes were off by 120% of their measured mean size, and 93% of the 1736 of a power of ten or more had the right sign. The check of ωB97M-V, whose marks were 2 powers of ten, 50% and 85%, was missed. For the 270 with a ligand that we class, like this one, as binding by one donor, the mean error was +6.9, with a standard deviation of 5.1. For the 51 with this case's charges, the mean error was +10.5, with a standard deviation of 5.4. For the 5 with this ligand, the mean error was +6.7, with a standard deviation of 2.5. Too few have this ion to give an error for those.", "log₁₀ K of binding": {"ωB97M-V": 15.7, "PBE0-D3(BJ)": 16.9, "r²SCAN-D4": 17.8, "LC-ωPBE-D3(BJ)": 15.6}, "agreement": "The 4 methods agree in sign, and span 2.2, or 14% of ωB97M-V's value. They share the structures and the model of the water, whose errors aren't in that spread.", "in_another_continuum": {"ωB97M-V in C-PCM": 25.8}}], "free_energy's_parts_kJ_per_mol": {"ωB97M-V energy in a vacuum": -1412.5, "ωB97M-V SMD solvation": 1312.6, "B3LYP-D4 nuclear motion, with spin and symmetry": 10.6, "total with no outer waters": -89.4, "ωB97M-V change to the model with outer waters": 50.0, "total with 12 outer waters": -39.3}, "species": [{"species": "[Ru(H₂O)₆]³⁺", "spin": "doublet", "spins_tried": ["doublet"], "ωB97M-V_⟨S²⟩": 0.752, "coordination_number": 6, "shape": "octahedral", "bonds_to_the_centre": [{"donor": "H₂O", "B3LYP-D4_lengths_Å": [2.025, 2.026, 2.033, 2.034, 2.084, 2.084], "ωB97M-V_bond_orders": [0.41, 0.41, 0.41, 0.41, 0.35, 0.35]}], "ωB97M-V_charges_e": {"Ru": 1.47, "H₂O, on average": 0.26}, "ωB97M-V_spin_on_the_centre": 0.92, "most_positive_proton": {"on": "O", "ωB97M-V_charge_e": 0.459, "B3LYP-D4_bond_length_Å": 0.975}, "ωB97M-V_levels_eV": {"highest filled": -10.667, "lowest empty": -1.834}, "ωB97M-V_dipole_D": 0.03, "ωB97M-V_SMD_solvation_energy_kJ_per_mol": -1990.6, "B3LYP-D4_zero_point_energy_kJ_per_mol": 409.2, "symmetry_number": 24, "searched": {"relaxations by the learned potential": 396, "constitutions ranked by DFT": 6, "forms that DFT began to relax": 10}, "its_clusters_with_outer_waters": [{"hydrogen_bonds_given_to_the_outer_waters": 12, "hydrogen_bonds_taken_from_them": 2, "ωB97M-V_charge_on_them_e": 0.99, "B3LYP-D4_bonds_to_the_centre_Å": {"H₂O": [2.018, 2.02, 2.039, 2.05, 2.105, 2.11]}, "ωB97M-V_chemical_potential_less_that_with_no_outer_waters_kJ_per_mol": -108.7}, {"hydrogen_bonds_given_to_the_outer_waters": 12, "hydrogen_bonds_taken_from_them": 2, "ωB97M-V_charge_on_them_e": 0.98, "B3LYP-D4_bonds_to_the_centre_Å": {"H₂O": [2.026, 2.027, 2.041, 2.057, 2.096, 2.103]}, "ωB97M-V_chemical_potential_less_that_with_no_outer_waters_kJ_per_mol": -104.3}, {"hydrogen_bonds_given_to_the_outer_waters": 12, "hydrogen_bonds_taken_from_them": 2, "ωB97M-V_charge_on_them_e": 1.02, "B3LYP-D4_bonds_to_the_centre_Å": {"H₂O": [2.021, 2.027, 2.031, 2.058, 2.094, 2.121]}, "ωB97M-V_chemical_potential_less_that_with_no_outer_waters_kJ_per_mol": -104.6}]}, {"species": "C₇H₅O₂⁻", "spin": "singlet", "ωB97M-V_most_negative_donor's_charge_e": -0.78, "ωB97M-V_levels_eV": {"highest filled": -9.283, "lowest empty": 1.095}, "ωB97M-V_dipole_D": 13.44, "ωB97M-V_SMD_solvation_energy_kJ_per_mol": -278.7, "B3LYP-D4_zero_point_energy_kJ_per_mol": 269.1, "symmetry_number": 2, "searched": {"relaxations by the learned potential": 132, "constitutions ranked by DFT": 1, "forms that DFT began to relax": 1}, "its_clusters_with_outer_waters": [{"hydrogen_bonds_given_to_the_outer_waters": 0, "hydrogen_bonds_taken_from_them": 4, "ωB97M-V_charge_on_them_e": -0.29, "ωB97M-V_chemical_potential_less_that_with_no_outer_waters_kJ_per_mol": -3.8}, {"hydrogen_bonds_given_to_the_outer_waters": 0, "hydrogen_bonds_taken_from_them": 4, "ωB97M-V_charge_on_them_e": -0.3, "ωB97M-V_chemical_potential_less_that_with_no_outer_waters_kJ_per_mol": -1.5}, {"hydrogen_bonds_given_to_the_outer_waters": 0, "hydrogen_bonds_taken_from_them": 4, "ωB97M-V_charge_on_them_e": -0.3, "ωB97M-V_chemical_potential_less_that_with_no_outer_waters_kJ_per_mol": -3.3}]}, {"species": "[Ru(C₇H₅O₂)(H₂O)₅]²⁺", "spin": "doublet", "spins_tried": ["doublet"], "ωB97M-V_⟨S²⟩": 0.752, "coordination_number": 6, "shape": "octahedral", "opposite_each_other": ["H₂O and H₂O", "H₂O and H₂O", "H₂O and carboxyl O of C₇H₅O₂"], "bonds_to_the_centre": [{"donor": "carboxyl O of C₇H₅O₂", "B3LYP-D4_lengths_Å": [1.977], "ωB97M-V_bond_orders": [0.53]}, {"donor": "H₂O", "B3LYP-D4_lengths_Å": [2.036, 2.038, 2.072, 2.082, 2.105], "ωB97M-V_bond_orders": [0.4, 0.4, 0.34, 0.37, 0.32]}], "ωB97M-V_charges_e": {"Ru": 1.42, "C₇H₅O₂": -0.5, "H₂O, on average": 0.22}, "ωB97M-V_spin_on_the_centre": 0.91, "most_positive_proton": {"on": "O", "ωB97M-V_charge_e": 0.456, "B3LYP-D4_bond_length_Å": 0.975}, "ωB97M-V_levels_eV": {"highest filled": -9.639, "lowest empty": -1.546}, "ωB97M-V_dipole_D": 18.38, "ωB97M-V_SMD_solvation_energy_kJ_per_mol": -925.9, "B3LYP-D4_zero_point_energy_kJ_per_mol": 613.6, "symmetry_number": 4, "searched": {"relaxations by the learned potential": 352, "constitutions ranked by DFT": 25, "forms that DFT began to relax": 14}, "B3LYP-D4_harmonic_wavenumbers_cm⁻¹": "22 30 46 80 104 144 148 152 155 163 167 176 196 207 214 231 235 237 250 341 389 407 423 431 438 442 454 468 484 488 521 535 619 626 636 700 708 729 759 769 779 817 829 840 857 867 977 1012 1017 1041 1043 1057 1092 1156 1158 1175 1313 1351 1374 1473 1515 1560 1586 1589 1590 1600 1618 1642 1652 2991 3184 3194 3202 3214 3219 3691 3697 3708 3711 3754 3770 3774 3780 3788", "B3LYP-D4_atoms_Å": "Ru 0.000 0.000 0.000; O 1.113 1.086 1.221; C 2.277 0.770 1.722; C 2.886 1.807 2.601; C 4.135 1.557 3.195; C 4.722 2.517 4.019; C 4.067 3.732 4.255; C 2.824 3.987 3.663; C 2.233 3.029 2.839; O 2.855 -0.308 1.497; H 4.640 0.608 3.008; H 5.692 2.318 4.480; H 4.528 4.484 4.900; H 2.314 4.935 3.846; H 1.266 3.224 2.376; O -0.978 -0.845 1.573; O 1.327 -1.601 -0.100; O -1.304 1.652 0.012; O -1.250 -1.023 -1.298; O 0.937 0.801 -1.623; H -1.389 -0.241 2.217; H -1.131 -1.987 -1.367; H -1.057 2.315 0.683; H 1.828 0.466 -1.829; H 0.961 -2.428 0.260; H -2.234 1.428 0.193; H 2.058 -1.301 0.529; H -0.499 -1.529 2.077; H -2.207 -0.853 -1.238; H 0.967 1.773 -1.685", "its_clusters_with_outer_waters": [{"hydrogen_bonds_given_to_the_outer_waters": 9, "hydrogen_bonds_taken_from_them": 3, "ωB97M-V_charge_on_them_e": 0.7, "B3LYP-D4_bonds_to_the_centre_Å": {"carboxyl O of C₇H₅O₂": [2.013], "H₂O": [2.029, 2.035, 2.058, 2.089, 2.108]}, "ωB97M-V_chemical_potential_less_that_with_no_outer_waters_kJ_per_mol": -67.8}], "the_first_cluster's_B3LYP-D4_atoms_Å": "Ru 0.000 0.000 0.000; O 1.205 1.158 1.122; C 2.313 0.856 1.715; C 3.002 1.986 2.405; C 4.298 1.800 2.912; C 4.957 2.849 3.554; C 4.323 4.089 3.702; C 3.027 4.277 3.205; C 2.369 3.232 2.557; O 2.795 -0.299 1.746; H 4.788 0.832 2.794; H 5.968 2.702 3.941; H 4.839 4.909 4.207; H 2.529 5.242 3.326; H 1.356 3.372 2.180; O -0.893 -0.729 1.705; O 1.352 -1.593 -0.023; O -1.335 1.630 -0.064; O -1.358 -1.028 -1.113; O 0.939 0.623 -1.688; H -1.606 -0.148 2.072; H -1.108 -1.915 -1.494; H -0.877 2.520 -0.067; H 1.123 -0.123 -2.338; H 0.977 -2.484 0.209; H -1.977 1.602 0.689; H 2.015 -1.340 0.673; H -0.255 -1.026 2.433; H -2.302 -1.025 -0.782; H 0.562 1.413 -2.185; O -1.248 6.287 0.227; H -1.905 6.207 0.937; H -1.745 6.650 -0.524; O -3.830 -0.838 -0.140; H -4.283 -1.673 0.055; H -4.409 -0.346 -0.783; O -3.025 0.831 1.851; H -3.662 1.198 2.481; H -3.518 0.231 1.239; O -2.575 1.529 -2.563; H -2.212 1.535 -1.647; H -2.283 0.674 -2.919; O -5.131 0.663 -1.967; H -5.676 1.372 -1.592; H -4.289 1.100 -2.243; O -2.094 -3.285 1.437; H -2.316 -3.570 2.336; H -1.796 -2.355 1.532; O 0.253 -4.009 0.340; H 0.719 -4.761 0.735; H -0.601 -3.897 0.835; O -0.419 -3.263 -2.169; H -0.143 -3.749 -1.354; H -0.983 -3.866 -2.677; O -0.014 2.768 -2.893; H -0.017 3.328 -2.083; H -0.950 2.498 -2.998; O 0.854 -1.537 3.463; H 1.681 -1.298 2.998; H 0.860 -2.506 3.512; O -0.048 3.922 -0.371; H 0.831 3.948 0.039; H -0.483 4.783 -0.145; O 1.360 -1.431 -3.286; H 1.106 -1.273 -4.208; H 0.750 -2.136 -2.966"}], "run_times": ["a search by a learned potential (OrbMol-v2, with a cheap continuum), with single points by B3LYP-D4 in C-PCM water in PySCF, 4 runs (3 to 19 atoms): 18 to 195 s each on 8 vCPUs (AMD EPYC, Intel Xeon).", "relaxation of the likeliest forms by B3LYP-D4 in C-PCM water, in PySCF, 2 runs (19 atoms): 747 to 863 s each on 8 vCPUs (AMD EPYC).", "a search by a learned potential (OrbMol-v2, with a cheap continuum), with single points and forces by B3LYP-D4 in C-PCM water in PySCF, 3 runs (19 to 33 atoms): 160 to 1,733 s each on 8 vCPUs (AMD EPYC, Intel Xeon).", "relaxation of the likeliest forms by B3LYP-D4 in C-PCM water, in PySCF, 2 runs (3 to 14 atoms): 17 to 75 s each on 4 vCPUs (AMD EPYC).", "vibrations by B3LYP-D4 in C-PCM water, in PySCF, 2 runs (3 to 14 atoms): 5 to 315 s each on 4 vCPUs (AMD EPYC).", "def2-TZVPD single points in PySCF, in four functionals in SMD water, and in ωB97M-V also in C-PCM and a vacuum, 6 runs (3 to 19 atoms): 11 to 653 s each on 4 vCPUs (AMD EPYC, Intel Xeon).", "vibrations by B3LYP-D4 in C-PCM water, in PySCF (19 atoms): 388 s on 16 vCPUs (AMD EPYC).", "a search of outer waters by a learned potential (OrbMol-v2, with a cheap continuum), 7 runs (50 to 66 atoms): 675 to 2,089 s each on 32 vCPUs (AMD EPYC, Intel Xeon).", "relaxation with outer waters by B3LYP-D4 in C-PCM water, in PySCF, 6 runs (50 to 55 atoms): 441 to 1,447 s each on 16 vCPUs (AMD EPYC, Intel Xeon).", "vibrations with outer waters by B3LYP-D4 in C-PCM water, in PySCF, 21 runs (50 to 66 atoms): 1,097 to 4,730 s each on 32 vCPUs (AMD EPYC, Intel Xeon).", "def2-TZVPD single points in PySCF, in three functionals in SMD water, 6 runs (50 to 55 atoms): 773 to 2,246 s each on 16 vCPUs (AMD EPYC).", "relaxation of the likeliest forms by B3LYP-D4 in C-PCM water, in PySCF, 2 runs (30 atoms): 1,702 to 3,119 s each on 16 vCPUs (AMD EPYC).", "def2-TZVPD single points in PySCF, in four functionals in SMD water, and in ωB97M-V also in C-PCM and a vacuum, 4 runs (27 to 30 atoms): 1,157 to 1,629 s each on 8 vCPUs (AMD EPYC, Intel Xeon).", "vibrations by B3LYP-D4 in C-PCM water, in PySCF (30 atoms): 1,449 s on 32 vCPUs (AMD EPYC).", "relaxation with outer waters by B3LYP-D4 in C-PCM water, in PySCF (66 atoms): 2,583 s on 32 vCPUs (AMD EPYC).", "def2-TZVPD single points in PySCF, in three functionals in SMD water (66 atoms): 2,015 s on 32 vCPUs (AMD EPYC)."]}